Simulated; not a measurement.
{"formula": "Ag2ZrSn", "space_group": "P4/mmm", "property": "orbital make-up of the electronic states", "method": {"name": "r²SCAN, with Löwdin's projections of the states", "program": "our DFT code", "known_error": "In our tests on 61 crystals, our DFT code and VASP agreed within 0.05 eV on a centre and 1 point on a share nine times in ten, but another choice of orbitals often changes a share by 10 to 60% of itself, and typically moves a centre by 0.1 eV, or by 0.3 for an early metal's d and 0.7 for a metal's p."}, "notes": ["Our DFT code projects the states on free atoms' orbitals, made orthogonal by Löwdin's method, and our own script averages over energy, so counts and shares are approximate.", "A shell's centre is the mean energy of the middle 80% of its filled states, over all its element's atoms, and its marks are the means around their 10% and 90% points. Its count includes its share of the bonds, so a formally empty shell has one too.", "Energies are from the Fermi level, and states are counted down to −12 eV, or −17 for Zr 4d, Sn 5s and Sn 5p. A shell may have gaps between its marks, so its centre is a mean and needn't be a level. Weight in a distant band can pull a mark far out, and the centre too.", "Densities of states are of both spins, and are converged to about 5%, except beside narrow peaks and in dips. Those at the Fermi level are averaged over about 0.1 eV, so beside a steep edge they take in its tail.", "The rest of the states lies in shells that aren't named, such as most elements' outer s, or in no orbital, as between the atoms. Most metals' empty p shells aren't projected on, so their neighbours' counts and shares take in part of that weight.", "These states are calculated without spin–orbit coupling, which would split Sn 5p."], "structure": {"cell": {"a": 4.147, "c": 4.659}, "sites": [["Ag", "2e", 0, 0.5, 0.5], ["Zr", "1a", 0, 0, 0], ["Sn", "1c", 0.5, 0.5, 0]], "relaxed_in": "r²SCAN", "starting_structure": "a calculated one from the Alexandria database"}, "values": {"filled_shells": {"Ag 4d": {"electrons_per_atom": 9.8, "centre_eV": -4.8, "lower_mark_eV": -5.6, "upper_mark_eV": -3.6}, "Zr 4d": {"electrons_per_atom": 3.2, "centre_eV": -1.86, "lower_mark_eV": -5.7, "upper_mark_eV": -0.3}, "Sn 5s": {"electrons_per_atom": 1.4, "centre_eV": -7.57, "lower_mark_eV": -8.9, "upper_mark_eV": -3.0}, "Sn 5p": {"electrons_per_atom": 3.0, "centre_eV": -2.88, "lower_mark_eV": -5.6, "upper_mark_eV": -0.8}}, "states_at_the_fermi_level_per_eV_per_atom": 0.38, "mean_states_per_eV_per_atom_in_ranges_from_the_fermi_level": {"−1.5 to 0 eV": 0.61, "−0.3 to 0 eV": 0.42, "0 to 0.3 eV": 0.36, "0 to 1.5 eV": 0.37}, "shares_at_the_fermi_level_percent": {"Zr 4d": 62, "Sn 5p": 12, "Ag 4d": 6, "the rest": 19}, "states_at_the_fermi_level_per_eV_per_atom_of_its_element": {"Ag 4d": 0.049, "Zr 4d": 0.95, "Sn 5s": 0.006, "Sn 5p": 0.19}}, "ground_state": {"method": "r²SCAN", "program": "our DFT code", "energy_above_hull_meV_per_atom": 98, "magnetic_order": "none"}, "notes_on_the_results": {"notes": ["Within 1.5 eV of the Fermi level the density of states, per eV and atom and averaged over about 0.1 eV, is highest (0.73) at −1.45 eV. It stays above half of that from −1.98 to +0.18 eV, which reaches beyond those 1.5 eV. Within 1.5 eV of the Fermi level it is lowest (0.30) at +0.40 eV."]}, "run_times": {"this_property": ["Our DFT code, r²SCAN single point with density of states (4 atoms, 648 k-points, 3,584-point k-mesh for the density of states): 25 s on 4 vCPUs (AMD EPYC)."]}}